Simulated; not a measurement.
{"material": "amorphous SiO₂/largely crystalline HfO₂ with an oxide layer of 50% Mg and 50% Sm", "family": "dipole layers between amorphous silica and largely crystalline hafnia", "design": {"dopant": "Mg", "codopant": "Sm", "share": 50}, "added_cations_1e14_per_cm2": {"Mg": 3.63, "Sm": 3.63}, "method": "Learned potentials made this structure. NEP89 quenched the two films, and PET-MAD relaxed them, and then, with every mass set to 25 u, melted the middle of the stack at 5000 K, held it at 3200 K for 4.5 ps, cooled it to 1400 K in 9 ps and then to 100 K, and relaxed it. r²SCAN in our DFT code at 500 eV (PAW, Γ point, dipole correction) then relaxed it for up to 12 steps, towards 0.12 eV/Å. Atoms tagged 0 stayed where the potentials put them, and those tagged 2 moved as one body. The undoped stacks' and crystalline oxides' values were calculated beforehand in our DFT code, with the same PAW files. A threshold shift is the vacuum step of a blank, which is the same stack with a layer of HfO₂, less this stack's. The learned potential is poor for open 4f shells, so it melted Y in place of Sm, and only the DFT relaxation tells the two apart. There Sm is trivalent, with its 4f electrons held in the core, so their levels are left out of the gap.", "check_against_measurements": "This method missed its check: for six elements, differences between mean shifts were 0.32 V off, where 0.25 was allowed and predicting no change gives 0.44. That supports a large change's direction, and not its size. The other quantities are unchecked. No measured shift was compared for Sm.", "limits": "There is no silicon channel, gate metal or fixed charge, and the layer was put at the interface by hand. The potentials have no explicit long-range electrostatics. PET-MAD's energies favour large dipoles more than r²SCAN's do, so it probably exaggerates differences between layers. The slab's free faces can set its gap. The melt's height is fixed by an assumed volume for each oxide, which the added thickness mostly repeats.", "note": "This is one small glass. Its step scatters from glass to glass by 0.6 to 1.2 V, depending on the layer, so only the mean of many is a prediction. A state's shares are as our DFT code divides it among the atoms, and another division would give other shares.", "caution": "Some of these results are doubtful; see the notes after them.", "zero_of_the_shifts": "The blank only adds HfO₂ to HfO₂, which should shift nothing, yet its vacuum step lies 0.26 ± 0.05 V from that of the stack with no layer, for an unknown cause. So the zero of these shifts is unsure by about that much, and those from the blank were mostly more negative than the measured ones.", "threshold_shift_of_all_cells_V": {"mean": -0.436, "standard_error": 0.072, "cells": 128, "mean_from_the_stack_with_no_layer": -0.172}, "r2SCAN": {"vacuum_step_hafnia_less_silica_eV": -0.679, "slab_gap_eV": 3.993, "highest_filled_state_shares": {"Si": 0.0, "O": 0.95, "Hf": 0.05, "Sm": 0.0, "Mg": 0.0}, "lowest_empty_state_shares": {"Si": 0.03, "O": 0.62, "Hf": 0.2, "Sm": 0.11, "Mg": 0.04}, "threshold_shift_V": -1.116, "largest_force_left_eV_per_angstrom": 0.071, "dopants": {"Mg": {"effective_coordination_number": 4.49, "oxygen_bond_angstrom": 2.021, "share_of_its_oxygens_on_Si": 0.64, "share_of_its_oxygens_on_Hf": 0.36}, "Sm": {"effective_coordination_number": 4.92, "oxygen_bond_angstrom": 2.313, "share_of_its_oxygens_on_Si": 0.31, "share_of_its_oxygens_on_Hf": 0.75}}, "Si_O_Si_bridges": 43, "oxygens_on_one_Si": 10, "O_O_bonds": 0}, "structure_from_the_learned_potentials": {"cell_angstrom": [10.5, 10.5, 29.0], "elements": "Si O O Si O O Si O O O O O O O O O O O Si Si O Si O O O O Si Si O O Si O O Si Si O Si O Si Si O O O O Si Si O O O O O O O Si Si O O O Si Si Si O O Si O O O Si O O O Si O O O O Hf O O O O Hf O O O O Hf O O O O O O Hf O Hf O O Hf O O O O Hf Hf Hf Hf Hf O Hf Hf Hf Hf O Hf Hf Hf O Hf O O O O Hf O Hf O O O O O O O O O O Hf O O Hf O Hf O O Sm Mg Sm O O Sm Sm O O Mg Mg O O Mg O O O O", "tags": "001001101000110110010000100110111011001001111000011011011100100101110101111211211112112222121222212212221121211121221122111221112212122211222112111111111111111111", "positions_angstrom": [[9.808, 4.388, 6.214], [6.827, 3.411, 8.008], [9.357, 6.572, 12.377], [0.954, 9.727, 6.661], [6.502, 7.398, 5.665], [4.771, 6.806, 10.224], [3.021, 4.523, 9.416], [2.878, 5.903, 8.57], [8.516, 7.446, 10.014], [0.759, 0.532, 5.676], [5.803, 4.938, 6.217], [9.678, 7.114, 7.669], [7.066, 4.945, 13.063], [4.441, 0.579, 11.701], [9.866, 4.404, 7.828], [2.938, 8.346, 9.322], [9.828, 1.101, 12.072], [4.779, 7.23, 7.502], [6.358, 0.833, 6.649], [8.712, 0.06, 11.366], [8.28, 4.0, 5.82], [10.03, 7.358, 6.106], [0.396, 3.266, 5.721], [7.738, 0.859, 7.548], [6.453, 4.346, 10.412], [0.888, 8.255, 5.98], [6.811, 3.658, 6.411], [9.807, 6.88, 10.86], [2.074, 9.884, 11.322], [4.859, 0.7, 7.365], [0.07, 4.178, 9.257], [2.703, 7.383, 11.77], [5.95, 2.71, 12.37], [3.263, 0.778, 7.8], [5.824, 3.352, 9.256], [3.294, 4.87, 11.003], [3.914, 7.117, 8.845], [10.159, 9.804, 7.683], [5.837, 1.333, 11.437], [6.037, 6.415, 6.86], [4.265, 3.652, 8.826], [3.619, 3.343, 14.042], [5.915, 1.868, 9.91], [1.633, 3.815, 9.113], [3.905, 6.306, 11.559], [0.844, 1.93, 6.526], [7.196, 6.24, 8.019], [6.655, 10.052, 5.668], [10.175, 5.834, 5.539], [2.149, 1.992, 11.528], [10.289, 5.468, 10.192], [2.39, 1.992, 7.089], [0.504, 7.943, 10.564], [2.94, 0.759, 10.982], [7.415, 8.677, 6.062], [9.095, 9.248, 12.195], [10.073, 2.89, 10.108], [3.205, 0.852, 9.395], [9.21, 0.554, 8.195], [8.287, 7.394, 8.437], [3.475, 4.069, 15.474], [6.299, 2.237, 5.804], [8.869, 8.301, 5.418], [2.042, 8.386, 10.686], [10.222, 1.77, 7.726], [8.485, 3.294, 11.944], [7.154, 0.436, 11.716], [7.007, 3.894, 11.864], [7.6, 8.695, 7.705], [8.964, 0.24, 9.777], [2.43, 9.941, 7.329], [9.995, 2.687, 11.694], [6.269, 10.38, 19.935], [1.792, 10.332, 17.304], [4.168, 5.131, 18.066], [6.152, 9.046, 23.571], [9.041, 4.14, 16.698], [4.61, 7.828, 17.852], [2.654, 9.048, 23.573], [3.807, 2.947, 16.641], [9.392, 7.933, 19.535], [0.721, 6.497, 15.841], [7.707, 10.349, 17.478], [4.398, 6.643, 21.568], [1.992, 4.622, 15.78], [9.495, 5.296, 15.143], [4.397, 2.645, 23.144], [9.65, 6.607, 23.529], [0.9, 9.368, 21.759], [2.65, 3.794, 23.582], [0.171, 5.231, 17.573], [6.148, 1.352, 23.515], [6.016, 0.454, 15.544], [2.651, 10.483, 22.039], [0.893, 1.397, 21.56], [6.152, 10.483, 22.042], [4.396, 1.392, 21.559], [0.269, 3.52, 12.829], [9.652, 10.487, 22.045], [9.652, 9.05, 23.577], [9.646, 5.431, 19.948], [4.401, 9.366, 21.753], [7.901, 1.396, 21.563], [4.402, 7.899, 23.149], [1.079, 0.604, 19.039], [8.077, 9.574, 19.295], [0.898, 2.645, 23.149], [5.757, 4.033, 17.434], [6.145, 3.794, 23.572], [0.617, 6.818, 19.389], [7.892, 6.375, 19.414], [7.886, 1.112, 15.935], [7.903, 7.899, 23.15], [7.116, 8.004, 18.423], [6.149, 5.234, 22.048], [2.649, 5.234, 22.055], [4.159, 6.584, 19.411], [2.579, 7.158, 15.696], [0.901, 7.901, 23.154], [9.648, 1.354, 23.52], [5.5, 2.681, 18.802], [2.487, 7.886, 19.265], [4.09, 9.102, 15.664], [9.65, 5.237, 22.056], [7.904, 6.645, 21.567], [2.721, 8.541, 17.262], [9.749, 0.07, 19.788], [0.781, 7.663, 17.462], [7.901, 4.119, 21.762], [7.904, 9.368, 21.757], [2.38, 5.435, 19.853], [2.651, 6.606, 23.526], [1.152, 2.424, 18.661], [2.646, 1.352, 23.51], [0.9, 4.12, 21.767], [6.154, 6.603, 23.52], [5.921, 9.113, 16.772], [9.512, 2.283, 16.464], [4.396, 4.116, 21.757], [7.899, 2.648, 23.149], [9.648, 3.796, 23.582], [4.713, 0.993, 19.407], [2.822, 0.296, 19.922], [0.896, 6.648, 21.572], [3.741, 0.782, 15.671], [9.224, 4.833, 13.263], [8.368, 8.071, 13.954], [1.918, 0.908, 14.368], [4.803, 5.061, 15.521], [0.319, 10.125, 13.811], [2.119, 4.116, 18.065], [10.423, 8.014, 14.694], [7.582, 5.016, 17.862], [1.976, 2.602, 13.301], [4.49, 7.157, 14.89], [8.846, 10.384, 14.703], [7.108, 3.15, 16.121], [5.261, 4.461, 13.673], [4.578, 6.19, 13.002], [4.521, 0.048, 17.713], [6.523, 7.92, 15.267], [6.049, 5.736, 19.937]]}, "structure_after_r2SCAN": {"cell_angstrom": [10.5, 10.5, 29.0], "elements": "Si O O Si O O Si O O O O O O O O O O O Si Si O Si O O O O Si Si O O Si O O Si Si O Si O Si Si O O O O Si Si O O O O O O O Si Si O O O Si Si Si O O Si O O O Si O O O Si O O O O Hf O O O O Hf O O O O Hf O O O O O O Hf O Hf O O Hf O O O O Hf Hf Hf Hf Hf O Hf Hf Hf Hf O Hf Hf Hf O Hf O O O O Hf O Hf O O O O O O O O O O Hf O O Hf O Hf O O Sm Mg Sm O O Sm Sm O O Mg Mg O O Mg O O O O", "tags": "001001101000110110010000100110111011001001111000011011011100100101110101111211211112112222121222212212221121211121221122111221112212122211222112111111111111111111", "positions_angstrom": [[9.808, 4.388, 6.214], [6.827, 3.411, 8.008], [9.422, 6.58, 12.323], [0.954, 9.727, 6.661], [6.502, 7.398, 5.665], [4.756, 6.806, 10.228], [3.012, 4.515, 9.404], [2.878, 5.903, 8.57], [8.515, 7.43, 10.007], [0.759, 0.532, 5.676], [5.803, 4.938, 6.217], [9.678, 7.114, 7.669], [7.046, 5.043, 13.008], [4.392, 0.667, 11.73], [9.866, 4.404, 7.828], [2.951, 8.358, 9.305], [9.739, 1.143, 12.043], [4.779, 7.23, 7.502], [6.358, 0.833, 6.649], [8.643, 0.085, 11.347], [8.28, 4.0, 5.82], [10.03, 7.358, 6.106], [0.396, 3.266, 5.721], [7.738, 0.859, 7.548], [6.422, 4.394, 10.384], [0.888, 8.255, 5.98], [6.811, 3.658, 6.411], [9.844, 6.907, 10.818], [2.088, 9.902, 11.309], [4.859, 0.7, 7.365], [0.084, 4.195, 9.244], [2.659, 7.377, 11.733], [5.938, 2.776, 12.37], [3.263, 0.778, 7.8], [5.82, 3.371, 9.251], [3.265, 4.866, 10.991], [3.914, 7.117, 8.845], [10.159, 9.804, 7.683], [5.8, 1.393, 11.45], [6.037, 6.415, 6.86], [4.265, 3.652, 8.826], [3.615, 3.38, 13.993], [5.898, 1.899, 9.918], [1.634, 3.798, 9.079], [3.869, 6.303, 11.546], [0.844, 1.93, 6.526], [7.196, 6.24, 8.019], [6.655, 10.052, 5.668], [10.175, 5.834, 5.539], [2.08, 2.036, 11.44], [10.367, 5.514, 10.144], [2.39, 1.992, 7.089], [0.496, 8.012, 10.501], [2.908, 0.797, 10.969], [7.415, 8.677, 6.062], [9.021, 9.254, 12.126], [10.032, 2.926, 10.077], [3.224, 0.844, 9.39], [9.21, 0.554, 8.195], [8.287, 7.394, 8.437], [3.373, 4.146, 15.398], [6.299, 2.237, 5.804], [8.869, 8.301, 5.418], [2.041, 8.414, 10.656], [10.222, 1.77, 7.726], [8.446, 3.352, 11.9], [7.095, 0.467, 11.715], [6.977, 3.965, 11.837], [7.6, 8.695, 7.705], [8.92, 0.252, 9.762], [2.43, 9.941, 7.329], [9.946, 2.716, 11.658], [6.104, 10.455, 19.853], [1.603, 10.369, 17.207], [4.05, 5.213, 18.02], [6.002, 9.167, 23.482], [8.873, 4.21, 16.574], [4.486, 7.892, 17.782], [2.504, 9.169, 23.484], [3.655, 3.05, 16.596], [9.262, 8.031, 19.443], [0.617, 6.518, 15.78], [7.574, 10.44, 17.423], [4.248, 6.764, 21.48], [1.866, 4.672, 15.598], [9.317, 5.4, 15.045], [4.247, 2.766, 23.056], [9.5, 6.728, 23.441], [0.75, 9.488, 21.671], [2.5, 3.915, 23.494], [-0.008, 5.239, 17.426], [5.998, 1.473, 23.427], [5.933, 0.46, 15.423], [2.501, 10.604, 21.95], [0.742, 1.518, 21.471], [6.002, 10.604, 21.954], [4.246, 1.513, 21.47], [0.23, 3.561, 12.769], [9.502, 10.608, 21.957], [9.502, 9.171, 23.489], [9.522, 5.533, 19.851], [4.251, 9.486, 21.665], [7.751, 1.517, 21.475], [4.252, 8.02, 23.06], [0.901, 0.626, 18.95], [7.92, 9.659, 19.241], [0.748, 2.766, 23.061], [5.624, 4.123, 17.399], [5.995, 3.915, 23.484], [0.486, 6.94, 19.338], [7.761, 6.453, 19.325], [7.76, 1.154, 15.853], [7.753, 8.02, 23.061], [6.993, 8.086, 18.339], [5.998, 5.355, 21.96], [2.499, 5.355, 21.966], [4.021, 6.674, 19.336], [2.47, 7.194, 15.646], [0.751, 8.022, 23.066], [9.498, 1.476, 23.431], [5.348, 2.727, 18.714], [2.356, 8.003, 19.199], [3.956, 9.144, 15.587], [9.5, 5.358, 21.967], [7.754, 6.766, 21.479], [2.596, 8.611, 17.182], [9.579, 0.151, 19.716], [0.669, 7.685, 17.394], [7.751, 4.24, 21.674], [7.754, 9.489, 21.668], [2.239, 5.552, 19.786], [2.501, 6.727, 23.437], [0.848, 2.43, 18.554], [2.496, 1.473, 23.422], [0.75, 4.242, 21.679], [6.004, 6.724, 23.431], [5.797, 9.166, 16.725], [9.371, 2.373, 16.258], [4.246, 4.237, 21.669], [7.748, 2.769, 23.061], [9.498, 3.917, 23.493], [4.551, 1.047, 19.319], [2.655, 0.416, 19.827], [0.746, 6.769, 21.483], [3.671, 0.894, 15.531], [9.224, 4.87, 13.191], [8.231, 8.015, 13.921], [1.841, 1.033, 14.235], [4.69, 5.144, 15.5], [0.244, 10.143, 13.792], [1.94, 4.137, 18.005], [10.332, 8.026, 14.669], [7.45, 5.087, 17.786], [1.953, 2.703, 13.207], [4.371, 7.211, 14.872], [8.693, 10.377, 14.659], [6.92, 3.214, 16.026], [5.289, 4.512, 13.721], [4.538, 6.199, 12.983], [4.378, 0.075, 17.64], [6.349, 7.92, 15.256], [5.917, 5.829, 19.851]]}, "notes_on_the_results": {"known_limit": "Where our DFT code holds a lanthanide's 4f shell in the core, it uses pslibrary's PAW files with an added f projector. That projector was set by agreement with VASP, so a repeat in VASP isn't wholly independent. "}, "run_times": ["melt and quench of 2 cells with the learned potential PET-MAD, 64 runs (162 atoms): 2,073 to 5,385 s each on 4 vCPUs (AMD EPYC, Intel Xeon).", "r²SCAN relaxation in our DFT code, 128 runs (162 atoms): 126 to 837 s each on 16 vCPUs (AMD EPYC, Intel Xeon).", "HSE06 single point in our DFT code, 4 runs (162 atoms): 454 to 574 s each on 16 vCPUs (AMD EPYC)."]}